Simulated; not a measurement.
{"formula": "Ba4Mn3ScO12", "space_group": "R-3m", "property": "surface energy and work function", "of": {"face": "(1 0 -1 1)", "termination": "half a plane of Sc, with Ba at 0.64 Å beneath it as cut"}, "method": {"name": "r²SCAN on a slab", "program": "dft", "known_error": "In our r²SCAN tests on four faces of Fe and Ni, work functions were 0.25 to 1.0 eV too low, and Fe's mean surface energy matched measurement; other magnets' are untested."}, "notes": ["The slab was started in the crystal's magnetic order, and no other was tried at the face.", "The surface stress is rough: in our test on one face of a metal, it went from 0.8 to 1.9 N/m with the mesh and the thickness.", "The moments are sizes, for each element's outermost atoms, however deep those lie. Each is within a sphere whose radius is about 0.4 of its atom's shortest bond, so a change in that bond at the face changes the value by that alone.", "The cut leaves half of one plane on each side, and a face that ends in a whole plane can have very different values.", "The cut breaks 26.0 Ba–O (2.81 to 2.98 Å) and 5.6 Sc–O (2.09 to 2.10 Å) bonds per nm², for the two new faces together.", "The slab's atoms weren't shaken in DFT, so any distortion that orders the orbitals at the face may have been missed. In our tests with a U on six faces whose ions have a choice of orbitals, shaking lowered two surface energies, by 12 and 23%.", "The slab is bare and stoichiometric. A learned potential (PET-OMat) chose its cut and starting positions, from which r²SCAN relaxed it. A reconstruction may have been missed, and no other thickness was tried.", "The remaining notes are on the crystal's structure and ground state.", "Without a U, r²SCAN can turn an insulating oxide or halide with moments into a metal.", "r²SCAN can give a metal moments that are too large, or that the real one lacks, and can choose the wrong order."], "caution": "Some of these results are doubtful; see the notes after them.", "values": {"surface_energy_J_per_m2": 1.09, "work_function_eV": null, "tensile_surface_stress_averaged_over_directions_N_per_m": 0.3, "outer_atoms_move_out_from_slab_middle_A": {"Sc": -0.3}, "moment_within_spheres_of_topmost_atoms_μB": {"Mn": 1.67}, "their_moment_within_spheres_in_the_crystal_μB": {"Mn": 2.17}}, "structure": {"cell": {"a": 5.725, "c": 27.858}, "sites": [["Ba", "6c", 0, 0, 0.2144], ["Ba", "6c", 0, 0, 0.3708], ["Mn", "3a", 0, 0, 0], ["Mn", "6c", 0, 0, 0.0905], ["Sc", "3b", 0, 0, 0.5], ["O", "18h", 0.1466, 0.8534, 0.9567], ["O", "18h", 0.1585, 0.8415, 0.1244]], "relaxed_in": "r²SCAN", "starting_structure": "a guess, made by putting other elements into another crystal's structure, and relaxing or resizing it with learned potentials", "slab": {"atoms": 120, "thickness_A": 14.7, "surface_cell": {"a": 9.82, "b": 11.44, "gamma": 106.3}}}, "ground_state": {"method": "r²SCAN", "program": "dft", "energy_above_hull_meV_per_atom": 6, "magnetic_order": "antiferromagnetic"}, "notes_on_the_results": {"notes": ["The crystal has next to no gap, but the slab has one of 0.30 eV, and its Fermi level is taken at the middle of that. So its levels are unreliable, and aren't given as values.", "In r²SCAN+U (U = 1.7 eV on Mn) the crystal is a metal. Here it's relaxed and cut without the U, which our slabs keep only for closed shells, or for magnets with a clear gap. The slab's d or f electrons may still have settled in other orbitals than the crystal's, which isn't checked directly.", "Another cut of this face gives 1.09 J/m², as the mean of its two sides.", "The remaining notes are on the crystal's structure and ground state.", "In its magnetic order, a distortion strains the crystal by up to 0.7% and shifts atoms by up to 0.02 Å, which is averaged out in the structure that is given.", "The ground state's Fermi level lies about 0.1 eV below a gap of about 2.1 eV, with 2 holes between them for every 40 atoms. A functional without exact exchange, or a high symmetry, can spread out a carrier that the real crystal traps."]}, "run_times": {"this_property": ["The learned potential PET-OMat, first guess at the structure, which DFT may not use (40 atoms): 12 s on 4 vCPUs (Intel Xeon).", "The learned potential PET-OMat, screening and relaxations of candidate slabs, 6 runs: from 10 s (at most 96 atoms) to 7.7 min (at most 166 atoms, 7 faces) on 16 vCPUs, summing to 16 min.", "r²SCAN relaxation in a fixed cell, 6 runs (spin-polarised, cell with vacuum): from 10 min (80 atoms, 28 k-points, 6 steps) to 39 min (120 atoms, 16 k-points, 10 steps) on 16 vCPUs (Intel Xeon), summing to 1.8 h.", "r²SCAN single point, 9 runs (spin-polarised): from 2.3 min (40 atoms, 420 k-points) to 21 min (120 atoms, 30 k-points, cell with vacuum) on 16 vCPUs (Intel Xeon), summing to 1.7 h.", "r²SCAN single point with band energies, 2 runs (120 atoms, 30 k-points, bands at 14 k-points, spin-polarised, cell with vacuum): 21 to 25 min each on 16 vCPUs (Intel Xeon).", "Together these used 73 vCPU-hours.", "These runs were for 6 cuts of its faces together."]}}